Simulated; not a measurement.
{"material": "amorphous Si₅₆Mg₄₄ oxynitride with 21% N", "family": "silicate glasses and oxynitrides", "design": {"base": "Si", "second": "Mg", "second_percent": 44, "third": null, "third_percent": 0, "fourth": null, "fourth_percent": 0, "nitrogen": 21}, "nominal_atomic_percent": {"Mg": 18.24, "N": 12.29, "O": 46.24, "Si": 23.22}, "method": "One cell of this glass, which learned potentials quenched from the melt and DFT then relaxed. One cell's values scatter about the glass's. Springs kept the hot anions from pairing. So fast a quench leaves more disorder than a real glass has, and the composition may really crystallise or unmix. VASP then calculated the cells in r²SCAN+rVV10 at one k-point, without spin. A cell counts as relaxed if no force is over 0.15 eV/Å. A learned potential proposes how the ions follow a strain or a field, and directions in which it slides are pinned. That can leave one cell's modulus a fifth too high. The moduli are Voigt's averages, an upper bound. Neighbours are counted within 1.32 times the cation's usual distance to its three nearest anions, and their means are over the cations. The mean bond length averages each kind of bond's median. The formation energy is from the elements' crystals and molecules, whose runs had their own cutoff and k-meshes, with no correction. The electrons' responses are plain r²SCAN's. The spectrum is of independent electrons on a finer mesh, with the empty bands raised by HSE06's shift. Tauc's line is fitted where α is 30,000 to 200,000 per cm, and no gap is given where it ends well below the cells' lowest transitions. The index is at 633 nm, from ε∞ in a finite field, with that spectrum's dispersion.", "check_against_measurements": {"summary": "Against measurements on dense films and bulk glasses of oxides and oxynitrides, this method's mean error, and its root-mean-square error in a change, were: density 1% low and 5% (45 cases); Young's modulus 18% low and 21% (29 cases); index 1% high and 3% (34 cases); dielectric constant κ 3% low and 37% (76 cases); Tauc gap 13% low and 23% (31 cases, and 1 with no value). Over amorphous materials of all sorts, they were 1% high and 2% for 50 bond lengths, and 1% high and 13% for 53 coordination numbers. No formation energy or thermal conductivity was compared.", "properties": {"density": {"bar": "met", "least_change_taken_as_resolved": "12%"}, "Young's modulus": {"bar": "missed, with an error in a change of 21% (23% among films), against a bar of 11% and 64% for predicting no change", "least_change_taken_as_resolved": "26%"}, "refractive index": {"bar": "missed, with an error in a change of 4.1% among films, against a bar of 3.5% and 19% for predicting no change", "least_change_taken_as_resolved": "7%"}, "dielectric constant κ": {"bar": "missed, with an error in a change of 37% (45% among films), against a bar of 15% and 90% for predicting no change", "least_change_taken_as_resolved": "45%"}, "Tauc gap": {"bar": "missed, with an error in a change of 23%, against a bar of 9% and 39% for predicting no change", "least_change_taken_as_resolved": "26%"}, "mean bond length": {"bar": "missed, with an error in a change of 2.7% among films, against a bar of 2% and 22% for predicting no change", "least_change_taken_as_resolved": "4%"}, "mean coordination number": {"bar": "missed, with an error in a change of 13% (15% among films), against a bar of 10% and 69% for predicting no change", "least_change_taken_as_resolved": "17%"}}}, "atoms_in_the_cell": {"Mg": 18, "N": 12, "O": 46, "Si": 23}, "density_g_per_cm3": 2.788, "youngs_modulus_gpa": 118.893, "mean_coordination": 4.39, "mean_bond_length_angstrom": 1.864, "formation_energy_ev_per_atom": -2.57, "static_dielectric_constant": 7.296, "refractive_index": 1.666, "tauc_gap_ev": 5.517, "bulk_modulus_gpa": 92.993, "shear_modulus_gpa": 46.193, "electronic_dielectric_constant": 2.727, "hse06_gap_between_levels_at_gamma_ev": 4.306, "failures": [], "structure_from_the_learned_potential": {"cubic_cell_side_angstrom": 10.605, "positions_angstrom": {"Mg": [[10.513, 10.365, 5.618], [1.98, 6.341, 10.219], [1.178, 6.672, 5.872], [6.405, 6.82, 6.886], [8.953, 9.846, 8.737], [6.94, 7.585, 9.745], [0.752, 8.122, 3.259], [0.771, 3.25, 5.073], [7.498, 4.534, 9.811], [10.425, 1.393, 0.147], [3.243, 8.452, 8.192], [7.234, 1.413, 7.005], [7.917, 9.159, 4.397], [5.598, 2.333, 3.995], [4.38, 6.073, 1.245], [10.153, 3.944, 2.226], [3.473, 9.105, 0.582], [7.282, 10.102, 0.901]], "N": [[1.498, 9.385, 1.755], [7.23, 2.64, 5.337], [6.316, 9.548, 2.989], [10.023, 6.43, 6.759], [1.599, 3.935, 3.017], [5.602, 5.181, 5.599], [5.765, 0.168, 7.346], [7.592, 8.094, 1.163], [9.331, 4.647, 9.013], [8.018, 3.685, 1.092], [3.166, 9.889, 6.606], [3.892, 4.388, 8.018]], "O": [[2.487, 6.718, 7.498], [0.527, 1.487, 6.238], [1.157, 8.656, 5.17], [1.437, 4.832, 9.039], [9.809, 9.257, 7.011], [4.32, 1.966, 9.205], [4.82, 7.967, 1.376], [6.186, 6.941, 3.464], [3.864, 2.499, 3.328], [3.929, 6.219, 9.949], [3.754, 8.83, 4.171], [10.318, 7.614, 0.882], [4.943, 0.466, 4.748], [0.184, 3.411, 0.462], [6.124, 3.145, 7.544], [3.993, 5.529, 3.267], [7.296, 1.77, 2.952], [8.502, 1.046, 0.763], [4.219, 9.744, 9.531], [3.925, 1.985, 6.558], [6.311, 5.846, 8.767], [7.792, 7.928, 5.945], [3.838, 10.521, 2.258], [9.384, 8.281, 3.242], [2.36, 6.07, 1.473], [8.944, 1.195, 7.865], [1.846, 8.281, 9.999], [9.653, 2.828, 3.811], [5.486, 3.991, 10.12], [7.811, 5.012, 6.807], [3.477, 3.124, 0.873], [0.375, 2.383, 8.85], [6.932, 9.79, 9.599], [10.385, 10.053, 10.214], [9.911, 3.562, 6.686], [6.395, 5.827, 0.942], [5.941, 1.785, 0.781], [8.424, 7.823, 8.529], [1.74, 4.583, 6.249], [8.764, 0.408, 4.735], [8.773, 5.852, 2.252], [5.453, 8.151, 8.079], [6.403, 4.437, 3.148], [1.966, 0.129, 4.144], [1.721, 1.498, 1.883], [1.459, 6.452, 3.924]], "Si": [[4.419, 0.392, 6.386], [6.208, 8.025, 2.205], [2.189, 0.08, 2.522], [5.481, 5.55, 3.999], [2.694, 2.817, 2.328], [2.555, 9.476, 5.132], [8.372, 1.938, 4.26], [5.591, 9.7, 8.631], [9.365, 5.015, 7.344], [0.124, 3.908, 9.54], [4.503, 2.816, 7.807], [2.391, 5.095, 7.607], [0.657, 8.904, 0.349], [8.986, 7.495, 1.874], [4.786, 9.959, 3.532], [10.219, 2.09, 7.407], [2.302, 5.481, 2.982], [7.485, 2.151, 1.355], [4.871, 5.221, 9.149], [7.357, 4.985, 1.905], [6.695, 4.022, 6.173], [9.059, 7.805, 7.014], [4.752, 2.621, 0.017]]}}, "structure_relaxed_by_dft": {"cubic_cell_side_angstrom": 10.579, "positions_angstrom": {"Mg": [[10.493, 10.339, 5.597], [1.968, 6.319, 10.195], [1.18, 6.665, 5.858], [6.4, 6.807, 6.873], [8.929, 9.831, 8.722], [6.909, 7.578, 9.705], [0.741, 8.097, 3.25], [0.772, 3.234, 5.057], [7.481, 4.52, 9.789], [10.43, 1.384, 0.162], [3.238, 8.432, 8.178], [7.221, 1.412, 6.989], [7.899, 9.139, 4.384], [5.58, 2.332, 3.987], [4.352, 6.045, 1.241], [10.114, 3.939, 2.216], [3.464, 9.074, 0.582], [7.272, 10.075, 0.915]], "N": [[1.487, 9.355, 1.746], [7.219, 2.64, 5.33], [6.308, 9.516, 2.968], [10.003, 6.422, 6.739], [1.588, 3.921, 3.021], [5.575, 5.166, 5.601], [5.743, 0.188, 7.339], [7.571, 8.059, 1.146], [9.314, 4.63, 8.995], [8.01, 3.677, 1.098], [3.158, 9.861, 6.589], [3.888, 4.379, 7.991]], "O": [[2.493, 6.708, 7.461], [0.538, 1.48, 6.215], [1.145, 8.639, 5.154], [1.439, 4.823, 9.002], [9.792, 9.25, 6.998], [4.286, 1.963, 9.185], [4.797, 7.935, 1.378], [6.165, 6.922, 3.469], [3.845, 2.467, 3.317], [3.915, 6.215, 9.921], [3.739, 8.799, 4.15], [10.297, 7.578, 0.872], [4.938, 0.459, 4.733], [0.203, 3.402, 0.469], [6.115, 3.134, 7.539], [3.976, 5.513, 3.254], [7.274, 1.761, 2.947], [8.498, 1.04, 0.765], [4.2, 9.724, 9.513], [3.909, 1.988, 6.526], [6.305, 5.838, 8.745], [7.769, 7.925, 5.938], [3.83, 10.485, 2.236], [9.356, 8.269, 3.226], [2.34, 6.059, 1.472], [8.921, 1.197, 7.855], [1.845, 8.254, 9.965], [9.636, 2.821, 3.801], [5.475, 3.982, 10.093], [7.793, 5.015, 6.796], [3.464, 3.134, 0.877], [0.395, 2.372, 8.825], [6.917, 9.774, 9.586], [10.362, 10.029, 10.182], [9.891, 3.555, 6.671], [6.355, 5.806, 0.964], [5.931, 1.776, 0.77], [8.407, 7.812, 8.516], [1.737, 4.568, 6.217], [8.745, 0.405, 4.719], [8.748, 5.836, 2.259], [5.444, 8.137, 8.061], [6.377, 4.41, 3.157], [1.962, 0.133, 4.125], [1.708, 1.491, 1.852], [1.45, 6.44, 3.924]], "Si": [[4.402, 0.393, 6.369], [6.193, 7.987, 2.193], [2.183, 0.079, 2.504], [5.456, 5.532, 4.002], [2.673, 2.811, 2.323], [2.547, 9.452, 5.118], [8.351, 1.937, 4.25], [5.575, 9.691, 8.617], [9.347, 5.01, 7.331], [0.135, 3.893, 9.518], [4.49, 2.806, 7.784], [2.394, 5.084, 7.572], [0.653, 8.874, 0.338], [8.961, 7.47, 1.862], [4.779, 9.928, 3.511], [10.202, 2.083, 7.387], [2.284, 5.463, 2.981], [7.472, 2.144, 1.352], [4.861, 5.214, 9.121], [7.332, 4.964, 1.914], [6.682, 4.018, 6.168], [9.045, 7.797, 7.002], [4.734, 2.616, 0.019]]}}, "run_times": ["melt and quench on the learned potential PET-MAD-S 1.6 (with VASP's single points, to correct its pressure), 6 runs (96 to 99 atoms): 2,886 to 4,764 s each on 4 vCPUs (AMD EPYC, Intel Xeon).", "r²SCAN+rVV10 relaxation in VASP, 6 runs (96 to 99 atoms): 209 to 421 s each on 16 vCPUs (AMD EPYC).", "r²SCAN response to a field in VASP, 4 runs (96 to 99 atoms): 424 to 922 s each on 16 vCPUs (AMD EPYC, Intel Xeon).", "r²SCAN+rVV10 force constants in VASP, 4 runs (96 to 99 atoms): 357 to 419 s each on 16 vCPUs (AMD EPYC, Intel Xeon).", "r²SCAN+rVV10 elastic constants in VASP, 6 runs (96 to 99 atoms): 604 to 929 s each on 16 vCPUs (AMD EPYC).", "HSE06 levels in VASP, 4 runs (96 to 99 atoms): 83 to 136 s each on 16 vCPUs (AMD EPYC).", "r²SCAN optical spectrum in VASP, 4 runs (96 to 99 atoms): 357 to 696 s each on 16 vCPUs (AMD EPYC)."]}